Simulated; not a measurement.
{"formula": "K6O3Cl", "space_group": "P2_1/m", "property": "relaxed structure and formation energy", "method": {"name": "r²SCAN+rVV10", "program": "dft", "known_error": "On compounds with a large volume per atom in our tests, it missed measured formation enthalpies by 0.06 eV per atom and volumes by 1.7% on average. Its competing phases and elements may have used any of our builds. Put on one zero, their energies agreed within 0.13 meV per atom in nine of ten, but about one magnetic run in fifty ended in another state."}, "notes": ["A learned potential took the relaxation's first steps, and DFT finished it. No distortion of lower symmetry was looked for, except any that an order of spins or orbitals brings, so the crystal may be unstable against one.", "The hull is built from a list of measured and predicted phases of these elements, in the same method. Most of those were relaxed by a learned potential and then loosely by DFT, which in a few left the potential's cell as it was.", "The states at the Fermi level are averaged over about 0.1 eV.", "A label such as K1 counts that element's sites, in the structure's order.", "The formation energy is relative to bcc K, O₂ molecules and Cl₂ molecules.", "Our list of phases has no other structure of this formula, so none was compared.", "Without a U, r²SCAN+rVV10 can turn an insulating oxide or halide with moments into a metal.", "r²SCAN+rVV10 can give a metal moments that are too large, or that the real one lacks, and can choose the wrong order."], "values": {"formation_energy_eV_per_atom": -1.37, "energy_above_hull_meV_per_atom": 62, "cohesive_energy_eV_per_atom": 2.91, "band_gap_eV": 0.0, "states_at_fermi_level_per_eV_per_atom": 0.63, "unenhanced_sommerfeld_coefficient_mJ_per_K2_per_mol_of_atoms": 1.48, "density_g_per_cm3": 2.29, "volume_Å3_per_atom": 23.03, "magnetic_order": "ferromagnetic", "kind_of_order_is_decided_in_this_method": true, "net_moment_μB_per_formula_unit": 1.0, "dimensions_of_bonding": 3, "is_polar": false, "nearest_neighbours_Å": {"K–O": 2.53, "K–Cl": 3.16}, "neighbours": {"K1 and K2": "4 O at 2.55 to 2.69 Å [KO₄, with angles of 99 to 139°]", "K3": "2 O at 2.69 Å (99° apart) and 3 Cl (1 at 3.16 and 2 at 3.20 Å) [KO₂Cl₃ square pyramid]", "K4": "3 O (1 at 2.53 and 2 at 2.73 Å) and 2 Cl at 3.17 Å [KO₃Cl₂ square pyramid]", "K5": "4 O (2 at 2.61, 1 at 2.74 and 1 at 2.99 Å), 6 K at 3.10 to 3.53 Å and 1 Cl at 3.89 Å [distorted KO₄Cl trigonal bipyramid]", "K6": "3 O (1 at 2.71 and 2 at 2.76 Å) and 2 Cl at 3.20 Å [KO₃Cl₂ square pyramid]", "O1": "7 K at 2.59 to 2.99 Å", "O2": "6 K at 2.53 to 2.73 Å", "O3": "7 K at 2.62 to 2.74 Å", "Cl": "8 K (7 at 3.16 to 3.20 and 1 at 3.89 Å)"}, "lowest_mixture_of_other_formulas": [{"formula": "K2O", "space_group": "Fm-3m", "share_of_atoms": 0.6, "formation_energy_eV_per_atom": -1.214, "structure_is_from": "the Materials Project"}, {"formula": "KCl", "space_group": "Fm-3m", "share_of_atoms": 0.2, "formation_energy_eV_per_atom": -2.288, "structure_is_from": "the Materials Project"}, {"formula": "K2O2", "space_group": "Cmce", "share_of_atoms": 0.2, "formation_energy_eV_per_atom": -1.229, "structure_is_from": "the Materials Project"}], "energy_above_that_mixture_meV_per_atom": 62}, "structure": {"cell": {"a": 10.669, "b": 4.105, "c": 10.933, "beta": 105.86}, "sites": [["K", "2e", 0.0385, 0.25, 0.4086], ["K", "2e", 0.1135, 0.25, 0.9679], ["K", "2e", 0.3506, 0.25, 0.562], ["K", "2e", 0.5712, 0.25, 0.9178], ["K", "2e", 0.7599, 0.25, 0.2255], ["K", "2e", 0.8127, 0.25, 0.731], ["O", "2e", 0.0182, 0.25, 0.1672], ["O", "2e", 0.3341, 0.25, 0.9186], ["O", "2e", 0.8195, 0.25, 0.4854], ["Cl", "2e", 0.4243, 0.25, 0.3014]], "relaxed_in": "r²SCAN+rVV10", "before_relaxation": {"source": "a calculated one from the Alexandria database", "space_group": "P2_1/m", "cell": {"a": 11.176, "b": 4.101, "c": 11.409, "beta": 106.75}, "sites": [["K", "2e", 0.0324, 0.25, 0.403], ["K", "2e", 0.1044, 0.25, 0.9496], ["K", "2e", 0.3495, 0.25, 0.5472], ["K", "2e", 0.5749, 0.25, 0.9211], ["K", "2e", 0.7324, 0.25, 0.2316], ["K", "2e", 0.8062, 0.25, 0.7325], ["O", "2e", 0.0368, 0.25, 0.1711], ["O", "2e", 0.3349, 0.25, 0.9156], ["O", "2e", 0.8196, 0.25, 0.4873], ["Cl", "2e", 0.4357, 0.25, 0.3045]]}}, "run_times": {"relaxation_and_ground_state": ["The learned potential PET-MAD, first guess at the structure, which DFT may not use (20 atoms): 17 s on 4 vCPUs (Intel Xeon).", "r²SCAN+rVV10 single point, 49 runs: from 10 s (20 atoms, 84 k-points, light settings) to 2.9 min (40 atoms, 45 k-points, spin-polarised, light settings) on 16 vCPUs, summing to 47 min.", "r²SCAN+rVV10 relaxation, 6 runs (spin-polarised): from 2.4 min (20 atoms, 84 k-points, 11 steps) to 4.4 min (20 atoms, 90 k-points, 12 steps) on 16 vCPUs (Intel Xeon), summing to 19 min.", "r²SCAN+rVV10 relaxation, 2 runs (40 atoms, spin-polarised): 17 min (108 k-points, 2 steps) and 40 min (48 k-points, 4 steps) on 32 vCPUs (Intel Xeon).", "r²SCAN+rVV10 single point, 2 runs (40 atoms, 108 k-points, spin-polarised): 28 to 35 min each on 32 vCPUs (Intel Xeon).", "r²SCAN+rVV10 single point with band energies, 2 runs (20 atoms, 192 k-points, spin-polarised): 57 s (bands at 5 k-points) and 95 s (bands at 166 k-points) on 16 vCPUs (Intel Xeon).", "Together these used 82 vCPU-hours."]}}